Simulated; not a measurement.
{"formula": "K3Pu2SbTe6", "space_group": "C2/m", "property": "Bader charges", "method": {"name": "r²SCAN+rVV10, with Bader's analysis of the density", "program": "our DFT code", "known_error": "In our tests on over 100 crystals, our DFT code's and VASP's mean charges of an element differed by 0.01 e in the median, and by about 0.3 e at most, in perchlorates, where our DFT code's match a calculation with all the electrons."}, "notes": ["A Bader charge is not an oxidation state: in a salt it's usually smaller, and in an alloy it also counts how the atoms share the space.", "Our own script averages the atoms' charges, and gives any maximum of the density on a bond between two like atoms of a non-metal or metalloid to those atoms.", "The values leave out spin–orbit coupling.", "The remaining notes are on the crystal's structure and ground state.", "A partly filled 5f shell has several states in r²SCAN, and a calculation can end in one that is up to 0.1 eV per atom above the lowest, with another gap and another ranking of the magnetic orders.", "With moments on an open 5f shell, the gap in r²SCAN+rVV10 was typically one to two thirds of HSE06's in our tests, both without spin–orbit coupling, which may narrow them.", "r²SCAN+rVV10 can choose the wrong magnetic order, or give one to a crystal that really has none."], "caution": "The crystal's structure or ground state is in some doubt; see the notes after the results.", "values": {"mean_charges_e": {"K": 0.79, "Pu": 1.62, "Sb": 0.77, "Te": -1.06}, "mean_basin_volumes_Å3": {"K": 22.6, "Pu": 23.7, "Sb": 25.3, "Te": 49.0}}, "structure": {"cell": {"a": 7.937, "b": 13.633, "c": 8.452, "beta": 108.15}, "sites": [["K", "2a", 0, 0, 0], ["K", "4g", 0, 0.3327, 0], ["Pu", "4h", 0, 0.1667, 0.5], ["Sb", "2d", 0, 0.5, 0.5], ["Te", "4i", 0.2438, 0, 0.7109], ["Te", "8j", 0.2338, 0.3361, 0.7122]], "relaxed_in": "r²SCAN+rVV10", "starting_structure": "a calculated one from the Alexandria database"}, "ground_state": {"method": "r²SCAN+rVV10", "program": "our DFT code", "energy_above_hull_meV_per_atom": 4, "magnetic_order": "antiferromagnetic"}, "notes_on_the_results": {"notes": ["The remaining notes are on the crystal's structure and ground state.", "The ground state's moments on plutonium are the spins alone, without the orbital moments that spin–orbit coupling brings. The real moments on plutonium, and their order, may be quite different, or they may vanish.", "The ground state's band edges weren't searched for again with spin–orbit coupling, so its gap with that may be too wide."]}, "run_times": {"this_property": ["Our DFT code, r²SCAN+rVV10 single point with Bader charges (24 atoms, 48 k-points, spin-polarised): 24 min on 16 vCPUs (Intel Xeon)."]}}